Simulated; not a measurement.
{"formula": "Ge", "space_group": "Pbcm", "property": "electric field gradients and quadrupole couplings", "method": {"name": "r²SCAN", "program": "dft", "known_error": "In our tests on 74 crystals, 83 quadrupole couplings of various elements lay typically 10% from the measured ones, and within 25% four times in five, though small ones can be far off."}, "notes": ["The gradients are for atoms at rest. Vzz is the tensor's principal value of largest size. A coupling is the size of eQVzz/h, for the isotope's tabulated quadrupole moment Q (Stone, IAEA, INDC(NDS)-0833, 2021). A site's number counts its element's sites in the structure's order."], "caution": "Some of these results are doubtful; see the notes after them.", "values": {"sites": {"Ge1": {"Vzz_1e21_V_per_m2": 2.18, "asymmetry": 0.53, "Vzz_axis": "at 86° to its shortest bond (to Ge)", "isotope": "73Ge", "quadrupole_coupling_size_MHz": 10.3, "highest_NQR_line_MHz": 1.68}, "Ge2": {"Vzz_1e21_V_per_m2": 2.33, "asymmetry": 0.12, "Vzz_axis": "at 86° to its shortest bond (to Ge)", "isotope": "73Ge", "quadrupole_coupling_size_MHz": 11.1, "highest_NQR_line_MHz": 1.84}, "Ge3": {"Vzz_1e21_V_per_m2": 5.29, "asymmetry": 0.02, "Vzz_axis": "at 79° to its shortest bond (to Ge)", "isotope": "73Ge", "quadrupole_coupling_size_MHz": 25.0, "highest_NQR_line_MHz": 4.17}, "Ge4": {"Vzz_1e21_V_per_m2": -0.95, "asymmetry": 0.41, "Vzz_axis": "along c", "isotope": "73Ge", "quadrupole_coupling_size_MHz": 4.51, "highest_NQR_line_MHz": 0.741}, "Ge5": {"Vzz_1e21_V_per_m2": 3.03, "asymmetry": 0.96, "Vzz_axis": "at 77° to its shortest bond (to Ge)", "isotope": "73Ge", "quadrupole_coupling_size_MHz": 14.4, "highest_NQR_line_MHz": 2.21}, "Ge6": {"Vzz_1e21_V_per_m2": 1.24, "asymmetry": 0.73, "Vzz_axis": "towards a neighbouring Ge", "isotope": "73Ge", "quadrupole_coupling_size_MHz": 5.86, "highest_NQR_line_MHz": 0.932}}}, "structure": {"cell": {"a": 8.199, "b": 11.79, "c": 7.788}, "sites": [["Ge", "4c", 0.1542, 0.25, 0], ["Ge", "4d", 0.3314, 0.2211, 0.25], ["Ge", "4d", 0.4346, 0.5836, 0.25], ["Ge", "4d", 0.4843, 0.8869, 0.25], ["Ge", "8e", 0.0249, 0.5872, 0.5852], ["Ge", "8e", 0.3011, 0.6472, 0.5116]], "relaxed_in": "r²SCAN", "starting_structure": "a calculated one from the Open Quantum Materials Database"}, "ground_state": {"method": "r²SCAN", "program": "dft", "energy_above_hull_meV_per_atom": 67, "magnetic_order": "none"}, "notes_on_the_results": {"notes": ["By Löwdin's projections, Ge2's p orbital along the axis of Vzz holds 0.88 electrons, and the two across it 0.88 each on average; Ge3's p orbital along the axis of Vzz holds 0.87 electrons, and the two across it 0.90 each on average; Ge5's p orbital along the axis of Vzz holds 0.87 electrons, and the two across it 0.88 each on average. These counts move charge from anions to cations, so they compare only between sites with like neighbours, and to about 0.03 electron. In our tests an imbalance of under 0.2 electron followed the gradient poorly.", "Where the asymmetry is near 1, Vzz's sign and axis say little.", "The remaining notes are on the crystal's structure and ground state.", "Another structure of this formula, a measured one (COD 9011999) in space group Fd-3m, lies 66 meV per atom below the crystal.", "At its size, the gap in r²SCAN is typically 20 to 40% too narrow, by our tests, and can be under half the real one."]}, "run_times": {"this_property": ["r²SCAN single point with electric field gradients (32 atoms, 72 k-points): 19 s on 16 vCPUs (Intel Xeon).", "r²SCAN single point (32 atoms, 72 k-points): 36 s on 16 vCPUs (Intel Xeon).", "Together these used 15 vCPU-minutes."]}}